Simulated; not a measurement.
{"formula": "OsO2", "space_group": "P4_2/mnm", "property": "relaxed structure and ground state", "method": {"name": "vdW-DF-cx", "program": "VASP 6.6.1", "in_general": "The crystal is relaxed with density functional theory in VASP, a plane-wave PAW code, using vdW-DF-cx, a nonlocal van der Waals functional, with spin. DFT starts from a learned potential's guess (PET-MAD or PET-OMat) where that lies near the starting structure, and from the starting structure too where the guess goes far. A few collinear magnetic orders are tried wherever a moment survives, and the relaxation keeps the starting symmetry unless such an order lowers it. All this is at 0 K, for perfectly ordered crystals, without zero-point energy, spin–orbit coupling or a Hubbard U. VASP gives the energies, forces and stresses, and our own optimiser moves the atoms and the cell, with the stress corrected for the finite cutoff."}, "structure": {"cell": {"a": 4.463, "c": 3.2}, "sites": [["Os", "2a", 0, 0, 0], ["O", "4f", 0.3088, 0.3088, 0]], "relaxed_in": "vdW-DF-cx", "starting_structure": "a measured one from the Crystallography Open Database", "before_relaxation": {"space_group": "P4_2/mnm", "cell": {"a": 4.5, "c": 3.184}, "sites": [["Os", "2a", 0, 0, 0], ["O", "4f", 0.3081, 0.3081, 0]]}}, "values": {"volume_Å3_per_atom": 10.62, "density_g_per_cm3": 11.58, "formation_energy_eV_per_atom": -0.989, "band_gap_eV": 0.0, "magnetic_order": "none"}, "measured": ["Measured at an unlisted temperature: a = 4.500 Å and c = 3.184 Å (Baur and Khan, Acta Crystallographica B, 1971; COD 9007542). The relaxed volume is 1.1% smaller. In the measured cell, the relaxed fractional coordinates put every atom within 0.01 Å of its measured place."], "notes_on_the_results": {"notes": ["Relaxed OsO₂: space group P4_2/mnm, 6 atoms in the primitive cell, 10.62 Å³ per atom, 11.58 g/cm³", "Neighbours: Os has 6 O (2 at 1.95 and 4 at 2.00 Å) [OsO₆ octahedron, angles 74 to 106°]. O has 3 Os (1 at 1.95 and 2 at 2.00 Å). The shortest Os–Os distance is 3.20 Å.", "Formation energy: −0.989 eV per atom, from hcp Os (space group P6_3/mmc) and O₂ molecules.", "Magnetism: no moments. No lower state came from starting with parallel or opposed spins.", "Band gap (vdW-DF-cx): none, so it is a metal. The density of states at the Fermi level, averaged over about 0.1 eV, is 0.44 per eV per atom."]}, "run_times": {"this_calculation": ["VASP, vdW-DF-cx single point, 10 runs: from 18 s (6 atoms, 192 k-points, light settings) to 88 s (12 atoms, 96 k-points, spin-polarised, light settings) on 16 vCPUs (AMD EPYC), summing to 7.4 min.", "The learned potential PET-OMat, finite-difference Hessian to precondition DFT's relaxation, 2 runs (6 atoms): 7 to 8 s each on 4 vCPUs (AMD EPYC).", "VASP, vdW-DF-cx relaxation, 2 runs (6 atoms): 65 s (686 k-points, 3 steps) and 80 s (300 k-points, 4 steps) on 16 vCPUs (AMD EPYC).", "VASP, vdW-DF-cx single point with band energies (6 atoms, 686 k-points, bands at 183 k-points): 56 s on 16 vCPUs (AMD EPYC).", "Together these used 2.9 vCPU-hours."]}}